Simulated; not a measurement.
{"formula": "TlSmGeS4", "space_group": "P2_1/m", "property": "effective masses", "method": {"name": "r²SCAN+rVV10 without spin–orbit coupling or phonons, as the bare bands' conductivity masses, averaged over each edge's carriers at 300 K", "program": "Our DFT code and BoltzTraP2 26.3.1", "known_error": "We have no test with 4f electrons in the core, and in our tests against HSE06 with spin–orbit coupling, r²SCAN's mean masses were 8% off for the electrons of 12 semiconductors and 13% off for the holes of nine, which were mostly too light."}, "notes": ["A carrier's mass is the harmonic mean over directions.", "The distance to the next band is the least at one k-point, among the states within 0.1 eV of the edge.", "Spin–orbit coupling on its heavy atoms can change the masses markedly.", "Real 4f levels, which are left out, can lie within the gap, and then take the place of a band edge.", "Coordinates of k are in the reciprocal axes of the conventional cell.", "The remaining notes are on the crystal's structure and ground state.", "Sm is calculated as trivalent, with its 4f electrons held in the core, so their moment and levels are left out. Its PAW file is pslibrary's, regenerated with an added f projector that was set by agreement with VASP.", "Sm's empty 4f level may really lie below the conduction band, and narrow the gap.", "The gap in r²SCAN+rVV10 is usually too narrow, unless a real 4f level lies inside it.", "The ground state's values with spin–orbit coupling are our DFT code's without it, plus the changes that VASP finds in r²SCAN, since our DFT code can't add it with our PAW files that hold 4f electrons in the core."], "structure": {"cell": {"a": 6.508, "b": 6.577, "c": 8.579, "beta": 107.93}, "sites": [["Tl", "2e", 0.2403, 0.25, 0.4346], ["Sm", "2e", 0.2677, 0.25, 0.9443], ["Ge", "2e", 0.7185, 0.25, 0.8162], ["S", "2e", 0.9205, 0.25, 0.0767], ["S", "2e", 0.916, 0.25, 0.6518], ["S", "4f", 0.5081, 0.0088, 0.2193]], "relaxed_in": "r²SCAN+rVV10", "starting_structure": "a calculated one from the Alexandria database"}, "values": {"electron_mass_mₑ": 0.69, "electron_masses_by_direction_mₑ": {"along b": 0.52, "at 17° from a": 0.55, "at 17° from the normal to the ab plane": 1.6}, "electron_density_of_states_mass_mₑ": 0.92, "effective_density_of_conduction_states_at_300_K_per_cm3": 2.2e+19, "conduction_bottom_at": "zone-boundary point k = (0.5, 0, −0.5)", "distance_to_the_next_conduction_band_eV": 0.39, "hole_mass_mₑ": 1.1, "hole_masses_by_direction_mₑ": {"along b": 0.49, "at 19° from a": 2.8, "at 19° from the normal to the ab plane": 3.3}, "hole_density_of_states_mass_mₑ": 1.7, "effective_density_of_valence_states_at_300_K_per_cm3": 5.6e+19, "valence_top_at": "Γ", "distance_to_the_next_valence_band_eV": 0.0}, "ground_state": {"method": "r²SCAN+rVV10", "program": "our DFT code", "energy_above_hull_meV_per_atom": 0, "magnetic_order_without_4f_moments": "none"}, "run_times": {"this_property": ["Our DFT code, r²SCAN+rVV10 single point with band energies, 6 runs (14 atoms, 24 k-points): from 7 s (bands at 192 k-points) to 29 s (bands at 255 k-points) on 16 vCPUs, summing to 1.8 min.", "BoltzTraP2, band interpolation and Boltzmann transport (14 atoms, 6 bands, 751 irreducible k-points): 21 s on 4 vCPUs (Intel Xeon).", "Together these used 29 vCPU-minutes."]}}